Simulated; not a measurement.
{"formula": "HfRuPt2", "space_group": "P4/mmm", "property": "Bader charges", "method": {"name": "r²SCAN, with Bader's analysis of the density", "program": "our DFT code", "known_error": "In our tests on over 100 crystals, our DFT code's and VASP's mean charges of an element differed by 0.01 e in the median, and by about 0.3 e at most, in perchlorates, where our DFT code's match a calculation with all the electrons."}, "notes": ["A Bader charge is not an oxidation state: in a salt it's usually smaller, and in an alloy it also counts how the atoms share the space.", "Our own script averages the atoms' charges, and gives any maximum of the density on a bond between two like atoms of a non-metal or metalloid to those atoms.", "Electrons between the atoms, as in an electride, count as an atom's unless the density has a maximum there.", "The values leave out spin–orbit coupling."], "structure": {"cell": {"a": 3.914, "c": 4.079}, "sites": [["Hf", "1a", 0, 0, 0], ["Ru", "1c", 0.5, 0.5, 0], ["Pt", "2e", 0, 0.5, 0.5]], "relaxed_in": "r²SCAN", "starting_structure": "a calculated one from the Alexandria database"}, "values": {"mean_charges_e": {"Hf": 1.87, "Ru": -0.24, "Pt": -0.81}, "mean_basin_volumes_Å3": {"Hf": 11.4, "Ru": 15.5, "Pt": 17.8}}, "ground_state": {"method": "r²SCAN", "program": "our DFT code", "energy_above_hull_meV_per_atom": 35, "magnetic_order": "none"}, "run_times": {"this_property": ["Our DFT code, r²SCAN single point with Bader charges (4 atoms, 3,168 k-points): 23 s on 4 vCPUs (AMD EPYC)."]}}